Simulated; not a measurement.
{"formula": "LiBa2PuO6", "space_group": "Fm-3m", "property": "Bader charges", "method": {"name": "r²SCAN+U (U = 1 eV on Pu), with Bader's analysis of the density", "program": "our DFT code", "known_error": "In our tests on over 100 crystals, our DFT code's and VASP's mean charges of an element differed by 0.01 e in the median, and by about 0.3 e at most, in perchlorates, where our DFT code's match a calculation with all the electrons."}, "notes": ["A Bader charge is not an oxidation state: in a salt it's usually smaller, and in an alloy it also counts how the atoms share the space.", "Our own script averages the atoms' charges, and gives any maximum of the density on a bond between two like atoms of a non-metal or metalloid to those atoms.", "The values leave out spin–orbit coupling.", "The remaining notes are on the crystal's structure and ground state.", "With spin–orbit coupling a gap in r²SCAN+U is usually too narrow, so it needn't be nearer the real one than the gap without.", "r²SCAN+U can choose the wrong magnetic order, or give one to a crystal that really has none."], "caution": "The crystal's structure or ground state is in some doubt; see the notes after the results.", "structure": {"cell": {"a": 8.343}, "sites": [["Li", "4a", 0, 0, 0], ["Ba", "8c", 0.25, 0.25, 0.25], ["Pu", "4b", 0.5, 0.5, 0.5], ["O", "24e", 0.2605, 0, 0]], "relaxed_in": "r²SCAN+U (U = 1 eV on Pu)", "starting_structure": "a calculated one from the Alexandria database"}, "values": {"mean_charges_e": {"Li": 0.91, "Ba": 1.62, "Pu": 2.65, "O": -1.13}, "mean_basin_volumes_Å3": {"Li": 3.2, "Ba": 22.7, "Pu": 12.4, "O": 14.0}}, "ground_state": {"method": "r²SCAN+U", "program": "our DFT code", "energy_above_hull_meV_per_atom": 0, "magnetic_order": "antiferromagnetic"}, "notes_on_the_results": {"notes": ["The remaining notes are on the crystal's structure and ground state.", "The crystal's relaxation began in space group C2/m with 10 atoms in the primitive cell, and ended within 0.03 Å of the higher symmetry of space group Fm-3m.", "The ground state's moments on plutonium are the spins alone, without the orbital moments that spin–orbit coupling brings. The real moments on plutonium, and their order, may be quite different, or they may vanish."]}, "run_times": {"this_property": ["Our DFT code, r²SCAN+U single point with Bader charges (20 atoms, 150 k-points, spin-polarised): 1.9 min on 16 vCPUs (Intel Xeon)."]}}